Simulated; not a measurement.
{"formula": "Ca2Au7Ge", "space_group": "P-4m2", "property": "optical response and colour of a metal", "method": {"name": "r²SCAN", "program": "dft", "known_error": "In our tests on 21 metals, its reflectance near 633 nm missed the measured one by 4 percentage points in the median, but by 19 to 28 in copper, TiN and AuAl₂, and in an earlier test by 38 in VN."}, "notes": ["The spectrum is that of independent particles, without local fields or spin–orbit coupling. The free electrons' damping isn't calculated, but taken as 0.1 eV. The transitions between bands are smeared by 0.1 eV, and their lifetimes, which would smooth peaks and dips, are left out.", "A reflectance is a flat surface's at normal incidence, and the colour is that of its mirror reflection in daylight. They and ε are means over polarisations. The film is free-standing and has that mean ε, and the sunlight is AM1.5G. The sphere is far smaller than the wavelength, and a value for a range is a mean over photon energy.", "r²SCAN puts the filled d bands of Au too high, so any transitions from them begin too low, in a true metal by some tenths of an eV.", "The lowest plasmon is taken as the first energy at which ε₁ rises through zero with an ε₂ under 2, or under 5 if that zero is sharp. The strongest peak of energy loss can lie far higher. Over 8 eV ε₁ often grazes zero, so the plasmon can be many eV wide, and another zero could have counted. Its energy hasn't been tested against measurement."], "structure": {"cell": {"a": 3.985, "c": 13.266}, "sites": [["Ca", "2g", 0, 0.5, 0.2505], ["Au", "1a", 0, 0, 0], ["Au", "1b", 0.5, 0.5, 0], ["Au", "1c", 0.5, 0.5, 0.5], ["Au", "2g", 0, 0.5, 0.6477], ["Au", "2g", 0, 0.5, 0.8484], ["Ge", "1d", 0, 0, 0.5]], "relaxed_in": "r²SCAN", "starting_structure": "a calculated one from the Alexandria database"}, "values": {"unscreened_plasma_energy_of_free_electrons_eV": 4.22, "least_unscreened_plasma_energy_over_polarisations_eV": 4.04, "polarisation_of_plasmon_and_onset": "none, as they are those of the mean ε", "lowest_plasmon_eV": 9.97, "interband_onset_eV": null, "reflectance_percent": {"450 nm": 43, "550 nm": 53, "633 nm": 66, "650 nm": 67}, "permittivity_at_633_nm": {"ε1": -8.9, "ε2": 11}, "interband_ε2": {"0.5 eV": 106, "0.75 eV": 60, "1 eV": 47, "1.25 eV": 26, "1.5 eV": 19, "2 eV": 10, "3 eV": 8.6, "5 eV": 5.7}, "plasmonic_quality_−ε1/ε2_at_633_nm": 0.81, "colour_CIELAB": {"L*": 80, "a*": 4, "b*": 11, "C*": 12}, "sunlight_absorbed_by_an_opaque_piece_percent": 34, "daylight_through_a_10_nm_film_percent": 39, "width_of_hyperbolic_range_eV": 0.0, "absorption_of_a_small_sphere_in_water_um2_per_um3": {"400 to 700 nm": 27, "700 to 1350 nm": 4.3}, "mean_interband_ε2_from_800_to_2500_nm": 47}, "ground_state": {"method": "r²SCAN", "program": "dft", "energy_above_hull_meV_per_atom": 88, "magnetic_order": "none"}, "notes_on_the_results": {"notes": ["The free electrons' plasma energy is 4.22 eV (4.3 across c and 4.0 along c). The mean ε₁ first rises through zero at 8.07 eV, but with an ε₂ of 2.8 that is too damped to count as a plasmon. With such a loss a zero counts only if its width is under a fifth of its energy, and this one's width is more than that energy. The lowest zero that is sharp, or has little loss, is the plasmon at 9.97 eV.", "The mean ε₂ of the transitions between bands is already over 1 at 0.3 eV, the lowest energy that is looked at, so no onset is given. A clear window, in which it stays under 1 just above the plasmon, is looked for only where the plasmon lies under 5 eV.", "At 633 nm, depending on the polarisation, it reflects 68% across c and 62% along c, a contrast of 6 points.", "The absorption of a small sphere of it in water has no strong, clear peak between 0.5 and 5 eV, but rises to 77 μm² per μm³ by 5 eV. The sphere's plasmon needs ε₁ near −3.5 and a small ε₂.", "From 7.59 eV to 8 eV, the highest that is looked at, ε₁ is negative for one polarisation and positive for another. But to count as hyperbolic it has to be larger in size than ε₂ in both, and no such range is 0.05 eV wide. Within that stretch it comes nearest at 7.99 eV, where ε is 0.17 + 2.9i across c and −0.43 + 2.7i along c."]}, "run_times": {"this_property": ["r²SCAN single point with independent-particle optics (10 atoms, 288 k-points, 156 bands, k·p interpolation between the k-points): 2.6 min on 4 vCPUs (Intel Xeon)."]}}